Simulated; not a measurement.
{"formula": "C11H14ClNO2", "space_group": "P2_1", "property": "orbital make-up of the electronic states", "method": {"name": "r²SCAN+rVV10, with Löwdin's projections of the states", "program": "our DFT code", "known_error": "In our tests on 61 crystals, our DFT code and VASP agreed within 0.05 eV on a centre and 1 point on a share nine times in ten, but another choice of orbitals often changes a share by 10 to 60% of itself, and typically moves a centre by 0.1 eV, or by 0.3 for an early metal's d and 0.7 for a metal's p."}, "notes": ["Our DFT code projects the states on free atoms' orbitals, made orthogonal by Löwdin's method, and our own script averages over energy, so counts and shares are approximate.", "A shell's centre is the mean energy of the middle 80% of its filled states, over all its element's atoms, and its marks are the means around their 10% and 90% points. Its count includes its share of the bonds, so a formally empty shell has one too.", "What a shell has below the lowest energy that is counted, as in the 2s bands of N, O and F, is left out, so its count can be short.", "Energies are from the valence-band top, and states are counted down to −12 eV. A shell may have gaps between its marks, so its centre is a mean and needn't be a level. Weight in a distant band can pull a mark far out, and the centre too.", "The shares of the highest filled and the lowest empty state are means over any states that are degenerate with them. Those within 0.3 eV can differ, since a flatter band nearby can outweigh that state.", "The rest of the states lies in shells that aren't named, such as most elements' outer s, or in no orbital, as between the atoms.", "The remaining notes are on the crystal's structure and ground state.", "In a crystal of molecules, the gap in r²SCAN+rVV10 was typically 35 to 45% narrower than by G₀W₀ in our tests."], "values": {"filled_shells": {"C 2p": {"electrons_per_atom": 2.8, "centre_eV": -4.67, "lower_mark_eV": -8.9, "upper_mark_eV": -1.1}, "H 1s": {"electrons_per_atom": 0.7, "centre_eV": -5.35, "lower_mark_eV": -9.9, "upper_mark_eV": -2.6}, "O 2p": {"electrons_per_atom": 4.7, "centre_eV": -3.23, "lower_mark_eV": -7.7, "upper_mark_eV": -0.5}, "N 2p": {"electrons_per_atom": 3.6, "centre_eV": -4.71, "lower_mark_eV": -9.1, "upper_mark_eV": -0.5}, "Cl 3p": {"electrons_per_atom": 5.1, "centre_eV": -2.93, "lower_mark_eV": -6.3, "upper_mark_eV": -1.1}}, "shares_within_0.3_eV_of_the_valence_band_top_percent": {"C 2p": 56, "O 2p": 22, "Cl 3p": 13, "N 2p": 5, "H 1s": 2, "the rest": 2}, "shares_within_0.3_eV_of_the_conduction_band_bottom_percent": {"C 2p": 87, "H 1s": 2, "Cl 3p": 2, "O 2p": 1, "the rest": 9}, "shares_of_the_highest_filled_state_percent": {"C 2p": 71, "Cl 3p": 18, "O 2p": 7, "N 2p": 2, "H 1s": 1, "the rest": 2}, "shares_of_the_lowest_empty_state_percent": {"C 2p": 84, "Cl 3p": 3, "H 1s": 2, "O 2p": 1, "N 2p": 1, "the rest": 9}}, "structure": {"cell": {"a": 10.628, "b": 4.684, "c": 11.381, "beta": 109.92}, "sites": [["C", "2a", 0.0063, 0, 0.3238], ["C", "2a", 0.1068, 0.3619, 0.7788], ["C", "2a", 0.133, 0.4396, 0.9031], ["C", "2a", 0.1354, 0.8248, 0.3536], ["C", "2a", 0.1788, 0.7757, 0.2402], ["C", "2a", 0.1832, 0.1458, 0.752], ["C", "2a", 0.2324, 0.3041, 0.9993], ["C", "2a", 0.2492, 0.9748, 0.4531], ["C", "2a", 0.2826, 0.0069, 0.847], ["C", "2a", 0.3059, 0.0879, 0.9699], ["C", "2a", 0.4565, 0.9202, 0.6272], ["H", "2a", -0.0035, 0.2115, 0.4729], ["H", "2a", 0.0242, 0.2139, 0.2937], ["H", "2a", 0.0762, 0.6112, 0.9255], ["H", "2a", 0.1036, 0.6522, 0.1687], ["H", "2a", 0.1191, 0.6172, 0.3897], ["H", "2a", 0.1658, 0.0846, 0.6559], ["H", "2a", 0.1933, 0.9782, 0.1989], ["H", "2a", 0.2546, 0.3693, 0.0954], ["H", "2a", 0.2729, 0.6579, 0.2681], ["H", "2a", 0.3182, 0.5916, 0.5314], ["H", "2a", 0.3411, 0.837, 0.8266], ["H", "2a", 0.4348, 0.1003, 0.6781], ["H", "2a", 0.476, 0.4927, 0.4207], ["H", "2a", 0.4938, 0.2537, 0.3066], ["O", "2a", 0.0282, 0.5222, 0.5654], ["O", "2a", 0.265, 0.2364, 0.4506], ["N", "2a", 0.3337, 0.8064, 0.5392], ["Cl", "2a", 0.4317, 0.9183, 0.089]], "relaxed_in": "r²SCAN+rVV10", "starting_structure": "a measured one from the Crystallography Open Database"}, "ground_state": {"method": "r²SCAN+rVV10", "program": "our DFT code", "energy_above_hull_meV_per_atom": 189, "magnetic_order": "none"}, "run_times": {"this_property": ["Our DFT code, r²SCAN+rVV10 single point with density of states (58 atoms, 54 k-points, 432-point k-mesh for the density of states): 3.4 min on 16 vCPUs (AMD EPYC)."]}}